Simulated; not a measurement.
{"formula": "KCuF3", "space_group": "I4/mcm", "property": "the phonon spectrum, its stability, and the vibrational entropy and zero-point energy", "method": {"name": "harmonic phonons, starting from the crystal as relaxed in r²SCAN", "program": "dft", "settings": {"functional": "PBEsol"}, "run_in": "PBEsol", "as_run": ["The crystal was first relaxed again in that method, from 13.27 to 13.07 Å³ per atom. There it has lost its gap, so these are the phonons of another electronic state. Its largest moment there is 0.56 μB, where r²SCAN gave 0.73."], "by_quantity": ["standard entropy: PBEsol, harmonic, at 298 K, on the crystal relaxed again in that", "heat capacity: PBEsol, harmonic, at constant volume, at 298 K, on the crystal relaxed again in that", "highest phonon at Γ without LO–TO splitting: PBEsol, harmonic, on the crystal relaxed again in that"], "in_general": "Force constants come from frozen waves, after relaxing the crystal again if the functional is another, and the LO–TO splitting from Born charges. Anharmonicity is left out, so a structure that heat keeps stable can have imaginary modes. Soft modes depend strongly on the cell, and therefore on the functional. Nine in ten simple crystals' entropies lie within 6% of measured ones (76 tests; CRC Handbook; Robie and Hemingway, 1995). The DFT code gives the forces and Born charges. Our own scripts find the force constants and frequencies at the calculated wavevectors. phonopy interpolates between them, and the scripts sum over its modes."}, "notes": ["Dispersion: every mode's frequency in cm⁻¹ along three lines from Γ, in the reciprocal axes of the conventional cell, up to the wave that doubles the primitive cell. A point with * is interpolated."], "values": {"has_no_imaginary_phonon_by_PBEsol": true, "lowest_optical_phonon_at_Γ_(negative_if_imaginary)_by_PBEsol_in_cm⁻¹": 69, "highest_phonon_at_Γ_without_the_LO_shift_by_PBEsol_in_cm⁻¹": 474, "lowest_phonon_among_the_waves_that_double_the_cell_(negative_if_imaginary)_by_PBEsol_in_cm⁻¹": 73, "most_imaginary_phonon_(negative_or_0_if_there_is_none)_by_PBEsol_in_cm⁻¹": 0, "top_of_the_phonon_spectrum_by_PBEsol_in_cm⁻¹": 474, "mean_phonon_frequency_by_PBEsol_in_cm⁻¹": 209, "ratio_of_the_lowest_phonon_gap's_upper_edge_to_its_lower_(1_if_there_is_no_gap)_by_PBEsol": 1, "zero-point_energy_by_PBEsol_in_meV_per_atom": 38.9, "vibrational_entropy_at_298_K_by_PBEsol_in_J/(K·mol_of_atoms)": 29.5, "harmonic_heat_capacity_at_298_K_by_PBEsol_in_J/(K·mol_of_atoms)": 22.5}, "structure": {"cell": {"a": 5.828, "c": 7.812}, "sites": [["K", "4a", 0, 0, 0.25], ["Cu", "4d", 0, 0.5, 0], ["F", "4b", 0, 0.5, 0.25], ["F", "8h", 0.2287, 0.7287, 0]], "relaxed_in": "r²SCAN", "starting_structure": "a measured one from the Crystallography Open Database"}, "notes_on_the_results": {"notes": ["Harmonic phonons with PBEsol, by frozen waves at 4 distinct wavevectors, interpolated by phonopy from a superlattice that is at least 11 Å across. The crystal was first relaxed again in that method, from 13.27 to 13.07 Å³ per atom. There it has lost its gap, so these are the phonons of another electronic state. Its largest moment there is 0.56 μB, where r²SCAN gave 0.73. The electrons are smeared by 0.15 eV, which weakens any anomaly that comes from the Fermi surface.", "Structure in PBEsol: {\"group\": \"I4/mcm\", \"cell\": {\"a\": 5.776, \"c\": 7.835}, \"sites\": [[\"K\", \"4a\", 0, 0, 0.25], [\"Cu\", \"4d\", 0, 0.5, 0], [\"F\", \"4b\", 0, 0.5, 0.25], [\"F\", \"8h\", 0.234, 0.734, 0]]} Neighbours: K has 12 F (8 at 2.83 and 4 at 2.89 Å) [KF₁₂ cuboctahedron]. Cu has 6 F (2 at 1.91, 2 at 1.96 and 2 at 2.17 Å) [CuF₆ octahedron, uneven bonds]. F1 has 2 Cu at 1.96 Å (180° apart) and 4 K at 2.89 Å. F2 has 2 Cu at 1.91 and 2.17 Å (180° apart) and 4 K at 2.83 Å. The shortest K–Cu distance is 3.49 Å, K–K 3.92 Å and Cu–Cu 3.92 Å.", "Stability: no mode is imaginary at the wavevectors that were calculated, and the interpolation finds none between them, though it can miss a weak instability to a uniform strain.", "At Γ the optical modes are at 69 (×2), 82, 121 (×2), 122 (×2), 122, 131, 171 (×2), 179, 199 (×2), 217, 235, 235 (×2), 238 (×2), 242, 264, 278, 440, 460 (×2) and 474 cm⁻¹. No mode elsewhere is higher.", "On the zone's boundary, where a wave doubles the cell, the lowest mode at each point is 73 cm⁻¹ at q = (1/2, 1/2, 0), 79 cm⁻¹ at q = (1/2, 0, 1/2) and 86 cm⁻¹ at q = (0, 0, 1). The softest has 100% of its kinetic energy on F. F moves furthest. Here q is in the reciprocal axes of the conventional cell.", "The spectrum has no gap wider than 6 cm⁻¹.", "The mean frequency is 209 cm⁻¹. By element it is 118 for K, 216 for Cu and 238 for F. At 298 K the root-mean-square displacement along one axis, averaged over all directions, is 0.129 Å for K, 0.084 Å for Cu and 0.127 Å for F.", "The zero-point energy is 38.9 meV per atom, and the vibrational free energy, with it, is −6 meV per atom at 298 K, −127 at 600 K and −346 at 1000 K. At 298 K the entropy is 29.5 and the heat capacity at constant volume 22.5 J/(K·mol of atoms), which is 90% of 3R. These leave out anharmonicity, thermal expansion, the electrons' part and the spins' part.", "Along (ζ, 0, 0), ζ = 0: 0 (×3), 69 (×2), 82, 121 (×2), 122 (×3), 131, 171 (×2), 179, 199 (×2), 217, 235, 235 (×2), 238 (×2), 242, 264, 278, 440, 460 (×2), 474; ζ = 1/2*: 60, 74, 103, 105, 108, 111, 112, 117, 120, 123, 125, 133, 149, 167, 177, 181, 203, 218, 219, 227, 227, 227, 246, 302, 304, 351, 370, 448, 461, 472; ζ = 1: 86, 98 (×2), 102 (×2), 103, 109 (×2), 119, 144 (×2), 150, 163 (×2), 191, 198 (×2), 208, 208 (×2), 237, 242, 244 (×2), 321, 340, 384, 459 (×2), 469.", "Along (ζ, ζ, 0), ζ = 0: as above; ζ = 1/4*: 50, 53, 70, 86, 105, 112 (×2), 118, 118, 123, 126, 139, 156, 170, 180, 186, 190, 220, 223, 230, 235, 241, 245, 255, 288, 330, 403, 459, 459, 473; ζ = 1/2: 73, 88, 89, 100, 101, 101, 115, 118, 128, 145, 145, 155, 163, 163, 165, 184, 191, 198, 218, 223, 239, 250, 252, 272, 295, 329, 395, 459, 461, 472.", "Along (0, 0, ζ), ζ = 0: as above; ζ = 1/2*: 65 (×2), 85, 108 (×2), 112, 116 (×2), 117 (×2), 119, 151, 166, 168 (×2), 199 (×2), 225, 225 (×2), 228, 244 (×2), 253, 277, 353, 428, 458, 464 (×2); ζ = 1: 86, 98 (×2), 102 (×2), 103, 109 (×2), 119, 144 (×2), 150, 163 (×2), 191, 198 (×2), 208, 208 (×2), 237, 242, 244 (×2), 321, 340, 384, 459 (×2), 469."]}, "run_times": {"this_calculation": ["PBEsol single point (20 atoms, 36 k-points, spin-polarised): 9 s on 4 vCPUs (AMD EPYC).", "PBEsol single point, 26 runs (spin-polarised): from 10 s (20 atoms, 432 k-points) to 3.8 min (40 atoms, 216 k-points) on 16 vCPUs, summing to 30 min.", "PBEsol relaxation, 3 runs (20 atoms, spin-polarised): from 6 s (64 k-points, 5 steps) to 10 s (360 k-points, 2 steps) on 16 vCPUs (AMD EPYC), summing to 26 s.", "phonopy, phonon spectrum and thermal properties from given force constants (10 atoms): 2 s on 4 vCPUs (AMD EPYC).", "phonopy, phonon dispersion from given force constants (10 atoms): 2 s on 4 vCPUs (AMD EPYC).", "Together these used 8.1 vCPU-hours."]}}